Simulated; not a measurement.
{"formula": "La3MnAlS7", "space_group": "P6_3", "property": "surface energy and band edges", "of": {"face": "(1 0 -1 0)", "termination": "S, with S at 0.58 Å and La at 0.94 Å beneath it as cut"}, "method": {"name": "r²SCAN on a slab, with HSE06 for the band edges that are marked so", "program": "dft", "known_error": "Magnets with a gap are untested, and on ten faces of other crystals ionisation energies were on average 0.8 eV too low in r²SCAN and 0.4 eV off in HSE06, and up to 1.7 and 1.1 too low."}, "notes": ["Those differ slightly, which adds to the error of any difference between the runs, and can by itself fail a check.", "The slab was started in the crystal's magnetic order, and no other was tried at the face.", "The band edges are the crystal's own, and leave out the face's states in the gap.", "The moments are sizes, for each element's outermost atoms, however deep those lie. Each is within a sphere whose radius is about 0.4 of its atom's shortest bond, so a change in that bond at the face changes the value by that alone.", "The cut breaks 12.9 La–S (2.87 to 3.03 Å) bonds per nm², for the two new faces together.", "The slab's atoms weren't shaken in DFT, so any distortion that orders the orbitals at the face may have been missed. In our tests with a U on six faces whose ions have a choice of orbitals, shaking lowered two surface energies, by 12 and 23%.", "The slab is bare and stoichiometric. A learned potential (PET-OMat) chose its cut and starting positions, from which r²SCAN relaxed it, with its middle held. A reconstruction may have been missed.", "The remaining notes are on the crystal's structure and ground state.", "r²SCAN can choose the wrong magnetic order, or give one to a crystal that really has none."], "caution": "The crystal's structure or ground state is in some doubt; see the notes after the results.", "structure": {"cell": {"a": 10.261, "c": 6.064}, "sites": [["La", "6c", 0.1377, 0.3749, 0], ["Mn", "2a", 0, 0, 0.2813], ["Al", "2b", "1/3", "2/3", 0.4198], ["S", "2b", "1/3", "2/3", 0.7851], ["S", "6c", 0.0869, 0.2331, 0.5393], ["S", "6c", 0.1033, 0.5843, 0.2739]], "relaxed_in": "r²SCAN", "starting_structure": "a calculated one from the Materials Project", "slab": {"atoms": 72, "thickness_A": 26.7, "surface_cell": {"a": 6.06, "b": 10.26, "gamma": 90.0}}}, "values": {"surface_energy_J_per_m2": 0.81, "ionisation_energy_eV": 5.66, "electron_affinity_eV": 3.53, "ionisation_energy_hse06_eV": 6.27, "electron_affinity_hse06_eV": 3.27, "gap_at_face_eV": 1.85, "filled_surface_states_above_valence_top_eV": 0.27, "tensile_surface_stress_averaged_over_directions_N_per_m": 1.1, "outer_atoms_move_out_from_slab_middle_A": {"S": -0.13}, "moment_within_spheres_of_topmost_atoms_μB": {"Mn": 4.2}, "their_moment_within_spheres_in_the_crystal_μB": {"Mn": 4.24}}, "ground_state": {"method": "r²SCAN", "program": "dft", "energy_above_hull_meV_per_atom": 0, "magnetic_order": "antiferromagnetic"}, "notes_on_the_results": {"notes": ["Another cut of this face gives 0.76 J/m².", "The remaining notes are on the crystal's structure and ground state.", "Without a U, the gap in r²SCAN of a compound with moments on an open d shell can be several times too narrow."]}, "run_times": {"this_property": ["The learned potential PET-OMat, first guess at the structure, which DFT may not use (24 atoms): 11 s on 4 vCPUs (AMD EPYC).", "The learned potential PET-OMat, screening and relaxations of candidate slabs, 6 runs: from 53 s (at most 96 atoms, 1 face) to 4.1 min (at most 96 atoms, 12 faces) on 16 vCPUs, summing to 13 min.", "r²SCAN single point, 19 runs (spin-polarised): from 22 s (24 atoms, 28 k-points) to 5.4 min (72 atoms, 36 k-points, cell with vacuum) on 16 vCPUs (AMD EPYC), summing to 42 min.", "r²SCAN single point (120 atoms, 25 k-points, spin-polarised, cell with vacuum): 30 min on 32 vCPUs (Intel Xeon).", "r²SCAN single point, 3 runs (24 atoms, spin-polarised): from 26 s (16 k-points) to 63 s (24 k-points) on 4 vCPUs (AMD EPYC), summing to 2.2 min.", "r²SCAN relaxation in a fixed cell, 6 runs (spin-polarised, cell with vacuum): from 78 s (48 atoms, 6 k-points, 6 steps) to 5.6 min (72 atoms, 3 k-points, 14 steps) on 16 vCPUs (AMD EPYC), summing to 15 min.", "r²SCAN single point with band energies, 3 runs (8 k-points, bands at 17 k-points, spin-polarised, cell with vacuum): from 4.1 min (72 atoms) to 9.4 min (96 atoms) on 16 vCPUs (AMD EPYC), summing to 19 min.", "r²SCAN single point with band energies (24 atoms, 16 k-points, bands at 1 k-point, spin-polarised): 32 s on 4 vCPUs (AMD EPYC).", "HSE06 single point with band energies (24 atoms, 16 k-points, bands at 3 k-points, spin-polarised): 87 s on 16 vCPUs (AMD EPYC).", "HSE06 single point, 2 runs (48 atoms, 4 k-points, spin-polarised, cell with vacuum): 61 to 63 min each on 16 vCPUs (AMD EPYC).", "HSE06 single point (72 atoms, 2 k-points, spin-polarised, cell with vacuum): 41 min on 32 vCPUs (AMD EPYC).", "r²SCAN single point, 2 runs (96 atoms, 30 k-points, spin-polarised, cell with vacuum): 70 to 73 min each on 32 vCPUs (AMD EPYC).", "Together these used 171 vCPU-hours.", "These runs were for 7 cuts of its faces together."]}}